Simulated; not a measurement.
{"formula": "CsMgTiF6", "space_group": "Imma", "property": "electric field gradients and quadrupole couplings", "method": {"name": "r²SCAN+U (U = 1.4 eV on Ti)", "program": "dft", "known_error": "In our tests on 74 crystals, none a known magnet or with a U, 83 quadrupole couplings lay typically 10% from the measured ones, but small ones can be far off, and in four salts with nearly degenerate d orbitals Fe's Mössbauer splittings were mostly 1.6 to 3 times too large."}, "notes": ["The gradients are for atoms at rest. Vzz is the tensor's principal value of largest size. A coupling is the size of eQVzz/h, for the isotope's tabulated quadrupole moment Q (Stone, IAEA, INDC(NDS)-0833, 2021). A site's number counts its element's sites in the structure's order.", "The gradients are those of the magnetic state, whose order, uneven filling of the orbitals or slight distortion can give a site a gradient or an asymmetry that the structure's symmetry forbids. Where it makes a site's atoms differ, the largest is given. An NQR line leaves out the hyperfine field of that order, which would split it.", "The remaining notes are on the crystal's structure and ground state.", "In our tests on five chlorides and bromides, the gap in r²SCAN with a U was up to 1.5 eV too narrow. We have tested no fluoride, whose gap may be several eV too narrow.", "r²SCAN+U can choose the wrong magnetic order, or give one to a crystal that really has none.", "A U can give moments to a compound with one d electron that really has none, as it does the metal SrVO₃, and VO₂, whose ions really pair."], "caution": "The crystal's structure or ground state is in some doubt; see the notes after the results.", "values": {"sites": {"Cs": {"Vzz_1e21_V_per_m2": -1.45, "asymmetry": 0.33, "isotope": "133Cs", "quadrupole_coupling_size_MHz": 0.12, "highest_NQR_line_MHz": 0.025}, "Mg": {"Vzz_1e21_V_per_m2": -1.37, "asymmetry": 0.04, "isotope": "25Mg", "quadrupole_coupling_size_MHz": 6.58, "highest_NQR_line_MHz": 1.97}, "Ti": {"Vzz_1e21_V_per_m2": 6.95, "asymmetry": 0.73, "Vzz_axis": "along a", "isotope": "49Ti", "quadrupole_coupling_size_MHz": 41.5, "highest_NQR_line_MHz": 8.39}, "F1": {"Vzz_1e21_V_per_m2": 3.64, "asymmetry": 0.37}, "F2": {"Vzz_1e21_V_per_m2": 5.72, "asymmetry": 0.1}, "F3": {"Vzz_1e21_V_per_m2": 4.79, "asymmetry": 0.26}}}, "structure": {"cell": {"a": 7.35, "b": 7.438, "c": 10.355}, "sites": [["Cs", "4e", 0, 0.25, 0.6085], ["Mg", "4c", 0.25, 0.25, 0.25], ["Ti", "4a", 0, 0, 0], ["F", "4e", 0, 0.25, 0.3101], ["F", "4e", 0, 0.25, 0.9231], ["F", "16j", 0.1962, 0.0589, 0.1201]], "relaxed_in": "r²SCAN+U (U = 1.4 eV on Ti)", "starting_structure": "a calculated one from the Alexandria database"}, "ground_state": {"method": "r²SCAN+U", "program": "dft", "energy_above_hull_meV_per_atom": 0, "magnetic_order": "ferromagnetic", "kind_of_order_is_decided_in_this_method": false}, "notes_on_the_results": {"notes": ["The remaining notes are on the crystal's structure and ground state.", "The magnetic order is undecided, since the lowest states are too close to rank with confidence.", "The electrons with a U may settle in several states, and this is the lowest that a search found in this cell."]}, "run_times": {"this_property": ["r²SCAN+U single point with electric field gradients (18 atoms, 192 k-points, spin-polarised): 14 s on 16 vCPUs (AMD EPYC)."]}}